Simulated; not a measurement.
{"formula": "SbSeI", "space_group": "P2_1/m", "property": "relaxed structure and formation energy", "method": {"name": "r²SCAN+rVV10", "program": "our DFT code", "known_error": "On layered crystals in our tests, it missed measured formation enthalpies by 0.08 eV per atom and volumes by 1.9% on average. Its competing phases and elements may have used any of our builds. Put on one zero, their energies agreed within 0.13 meV per atom in nine of ten, but about one magnetic run in fifty ended in another state."}, "notes": ["The values with spin–orbit coupling rest on a further run, with no atom moved. All the others leave it out. In our tests on six compounds, our DFT code and VASP differed by 0.01 eV per atom on average in the coupling's effect on the formation energy.", "The hull is built from a list of measured and predicted phases of these elements, in the same method. Most of those were relaxed by a learned potential and then loosely by DFT, which in a few left the potential's cell as it was.", "The formation energy is relative to rhombohedral Sb, trigonal Se and solid I₂.", "The gap in r²SCAN+rVV10 is typically 20 to 30% too narrow, by our tests.", "With spin–orbit coupling a gap in r²SCAN+rVV10 is usually too narrow, so it needn't be nearer the real one than the gap without."], "structure": {"cell": {"a": 7.338, "b": 4.136, "c": 6.826, "beta": 92.27}, "sites": [["Sb", "2e", 0.2208, 0.25, 0.007], ["Se", "2e", 0.9232, 0.25, 0.7687], ["I", "2e", 0.6137, 0.25, 0.287]], "relaxed_in": "r²SCAN+rVV10", "before_relaxation": {"source": "a calculated one from the Open Quantum Materials Database", "space_group": "P2_1/m", "cell": {"a": 7.356, "b": 4.19, "c": 7.618, "beta": 93.45}, "sites": [["Sb", "2e", 0.2231, 0.25, 0.0013], ["Se", "2e", 0.9115, 0.25, 0.7951], ["I", "2e", 0.6152, 0.25, 0.2635]]}}, "values": {"formation_energy_eV_per_atom": -0.334, "energy_above_hull_meV_per_atom": 32, "cohesive_energy_eV_per_atom": 2.65, "band_gap_eV": 1.14, "gap_is_direct": false, "least_direct_gap_eV": 1.43, "density_g_per_cm3": 5.26, "volume_Å3_per_atom": 34.5, "magnetic_order": "none", "formation_energy_with_spin_orbit_eV_per_atom": -0.321, "band_gap_with_spin_orbit_eV": 0.98, "least_direct_gap_with_spin_orbit_eV": 1.21, "dimensions_of_bonding": 2, "is_polar": false, "nearest_neighbours_Å": {"Sb–Se": 2.67, "Sb–I": 3.16}, "neighbours": {"Sb": "3 Se (1 at 2.67 and 2 at 2.80 Å) and 3 I (2 at 3.16 and 1 at 3.40 Å) [SbSe₃I₃ octahedron, uneven bonds, angles 82 to 95°]", "Se": "3 Sb (1 at 2.67 and 2 at 2.80 Å)", "I": "3 Sb (2 at 3.16 and 1 at 3.40 Å)"}, "shortest_distances_of_other_pairs_Å": {"Sb–Sb": 3.84}, "lowest_mixture_of_other_formulas": [{"formula": "Sb2Se3", "space_group": "Pnma", "share_of_atoms": 0.556, "formation_energy_eV_per_atom": -0.289, "structure_is_from": "the Materials Project"}, {"formula": "SbI3", "space_group": "R-3", "share_of_atoms": 0.444, "formation_energy_eV_per_atom": -0.367, "structure_is_from": "the Materials Project"}], "energy_above_that_mixture_meV_per_atom": -10}, "measured": ["Measured on SbSeI (Pnma): band gap 1.7 eV (single crystal, indirect).", "Measured on SbSeI (Pnma): density 5.88 g/cm³ (298 K, X-ray).", "Measured on SbSeI (Pnma): formation enthalpy -77.31 kJ/mol, or -0.2671 eV/atom (powder, 298 K, electromotive force).", "Measured on SbSeI (Pnma): formation enthalpy -22.3 kcal/mol (vapour pressure measurement).", "Measured on SbSeI (Pnma): optical gap 1.63 eV (optical absorption).", "Measured on SbSeI (Pnma): volume 31.15 Å³/atom (diffraction)."], "notes_on_the_results": {"notes": ["DFT reaches this structure both by itself and after a learned potential has taken the relaxation's first steps. No distortion of lower symmetry was looked for, except any that an order of spins or orbitals brings, so the crystal may be unstable against one.", "Through its 3 Se and 3 I, Sb shares edges with 6 Sb.", "The strongest bonds, judged by their lengths, form layers, and the shortest contact between those is Se–I at 3.92 Å.", "The crystal lies 32 meV per atom above another structure of this formula, a measured one (COD 1008204) in space group Pnma, whose strongest bonds, judged by their lengths, form chains. That structure has a formation energy of −0.366 eV per atom and 32.0 Å³ per atom, and is listed with 12 atoms in its primitive cell. On its own mesh of k-points, that structure's gap is 1.7 eV in r²SCAN+rVV10.", "No moments survive from a start with parallel spins.", "The band gap is indirect, from a point near k = (0.46, 0.13, 0) to the zone-boundary point k = (0, 0, 0.5). The least direct gap lies at the zone-boundary point k = (0, 0, 0.5). Here k is in the reciprocal axes of the conventional cell."]}, "run_times": {"relaxation_and_ground_state": ["The learned potential PET-MAD, first guess at the structure, which DFT may not use (6 atoms): 25 s on 4 vCPUs (Intel Xeon).", "Our DFT code, r²SCAN+rVV10 single point, 3 runs (6 atoms): from 9 s (32 k-points) to 15 s (48 k-points, spin-polarised) on 4 vCPUs (Intel Xeon), summing to 38 s.", "Our DFT code, r²SCAN+rVV10 relaxation, 4 runs (6 atoms): from 10 s (48 k-points, 2 steps) to 26 s (48 k-points, 13 steps) on 4 vCPUs (Intel Xeon), summing to 67 s.", "Our DFT code, r²SCAN+rVV10 relaxation (6 atoms, 180 k-points, 8 steps): 14 s on 16 vCPUs (Intel Xeon).", "Our DFT code, r²SCAN+rVV10 single point with band energies, 2 runs (6 atoms, 48 k-points): 21 s (bands at 49 k-points) and 30 s (bands at 102 k-points) on 4 vCPUs (Intel Xeon).", "Our DFT code, r²SCAN+rVV10+SOC single point with band energies, 2 runs (6 atoms, 32 k-points): 10 s (bands at 14 k-points) and 12 s (with a search for the band edges over many further k-points) on 16 vCPUs (Intel Xeon).", "Together these used 22 vCPU-minutes."]}}